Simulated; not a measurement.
{"formula": "Tb2RuB6", "space_group": "Pbam", "property": "Mössbauer parameters", "of": {"nucleus": "99Ru"}, "method": {"name": "r²SCAN", "program": "our DFT code", "known_error": "In our tests its isomer shifts missed 11 measured ones by 0.06 mm/s on average, of a range of 1.9."}, "notes": ["The parameters are for atoms at rest. Velocities are for the γ ray of 89.4 keV. The coupling is eQVzz, for the excited level's tabulated quadrupole moment Q of +231 mb (Stone, IAEA, INDC(NDS)-0833, 2021).", "The isomer shift is against Ru metal, from the density at the nucleus by a straight line that is fitted to the measured shifts of 11 sites. Four of those are complex ions, which we calculated in salts of our own choice. We haven't compared this nucleus's calculated couplings with measured ones. Any hyperfine field from the 4f moments of Tb is left out.", "The remaining notes are on the crystal's structure and ground state.", "Tb is calculated as trivalent, with its 4f electrons held in the core, so their moment and levels are left out. Its PAW file is pslibrary's, regenerated with an added f projector that was set by agreement with VASP."], "values": {"sites": {"Ru": {"isomer_shift_mm_per_s": -0.25, "quadrupole_coupling_mm_per_s": -0.24, "Vzz_1e21_V_per_m2": -3.1, "asymmetry": 0.28, "Vzz_axis": "at 54° to its shortest bond (to B)"}}}, "structure": {"cell": {"a": 9.169, "b": 11.527, "c": 3.676}, "sites": [["Tb", "4g", 0.056, 0.1272, 0], ["Tb", "4g", 0.1766, 0.4138, 0], ["Ru", "4g", 0.1379, 0.6786, 0], ["B", "4h", 0.0152, 0.2871, 0.5], ["B", "4h", 0.054, 0.5677, 0.5], ["B", "4h", 0.1129, 0.9687, 0.5], ["B", "4h", 0.1327, 0.814, 0.5], ["B", "4h", 0.2099, 0.2328, 0.5], ["B", "4h", 0.2468, 0.5802, 0.5]], "relaxed_in": "r²SCAN", "starting_structure": "a calculated one from the Materials Project"}, "ground_state": {"method": "r²SCAN", "program": "our DFT code", "energy_above_hull_meV_per_atom": 0, "magnetic_order_without_4f_moments": "none"}, "notes_on_the_results": {"notes": ["By Löwdin's projections, Ru's d orbitals hold 7.05 electrons, and dxy + dx²−y² − (dxz + dyz)/2 − dz² is −0.18, with z along the axis of Vzz. These counts move charge from anions to cations, so they compare only between sites with like neighbours, and to about 0.03 electron. A positive imbalance makes Vzz more positive, but uneven p orbitals, which aren't counted, often outweigh it."]}, "run_times": {"this_property": ["Our DFT code, r²SCAN single point with electric field gradients, 2 runs (36 atoms): 13 s (144 k-points) and 20 s (240 k-points) on 16 vCPUs (AMD EPYC).", "Our DFT code, r²SCAN single point (36 atoms, 240 k-points): 34 s on 16 vCPUs (AMD EPYC).", "Together these used 18 vCPU-minutes."]}}